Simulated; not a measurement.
{"formula": "Ba3Ta2Se9", "space_group": "P2_1/c", "property": "an insulator's band gap by Slater's half-occupation idea, a semilocal stand-in for GW", "method": {"name": "the DFT-1/2 method, starting from the crystal as relaxed in r²SCAN+rVV10", "program": "VASP 6.6.1; Quantum ESPRESSO 7.5 for the free atoms' tabulated potentials", "run_in": "PBEsol-1/2", "in_general": "Ferreira, Marques and Teles's method (2008) adds to PBEsol the change in an atom's potential on losing half an electron, cut off to give the widest gap. It is self-consistent, without spin–orbit coupling. Against Tran and Blaha's measured gaps (2017), ours average 0.3 eV too wide for 32 semiconductors (at worst 1.0), and too narrow for five wide-gap oxides (0.5), seven wide-gap halides (1.0), and copper(I) oxide and halides (0.9). Quantum ESPRESSO's atomic code gives that change in the potential, and VASP the levels. Our own scripts trim the change, add it to the PAW data, choose the shells and radii, and find the band edges.", "caveats": ["Its base functional and its rule for d shells were kept here partly because the alternatives overshot measured gaps further, and this crystal may have been among those compared."]}, "caution": "Some of these results are doubtful; see the notes after them.", "structure": {"cell": {"a": 7.366, "b": 12.394, "c": 17.605, "beta": 97.38}, "sites": [["Ba", "4e", 0.2381, 0.0871, 0.0848], ["Ba", "4e", 0.2475, 0.0638, 0.4175], ["Ba", "4e", 0.2505, 0.7477, 0.7472], ["Ta", "4e", 0.2163, 0.0624, 0.8508], ["Ta", "4e", 0.2757, 0.0682, 0.6527], ["Se", "4e", -0.0006, 0.0232, 0.2501], ["Se", "4e", 0.0073, 0.652, 0.5808], ["Se", "4e", 0.0084, 0.1932, 0.6175], ["Se", "4e", 0.195, 0.5841, 0.0703], ["Se", "4e", 0.2467, 0.2304, 0.7553], ["Se", "4e", 0.3185, 0.5787, 0.4385], ["Se", "4e", 0.4624, 0.21, 0.8798], ["Se", "4e", 0.4954, 0.5136, 0.2566], ["Se", "4e", 0.4897, 0.1611, 0.5816]], "relaxed_in": "r²SCAN+rVV10", "starting_structure": "a measured one from the Crystallography Open Database"}, "values": {"band_gap_in_PBEsol-1/2_in_eV": 1.97, "excess_of_the_least_direct_gap_over_the_band_gap_in_PBEsol-1/2_in_eV": 0}, "notes_on_the_results": {"notes": ["Band gap in PBEsol-1/2, by VASP, on the structure that r²SCAN+rVV10 gave: 1.97 eV, direct, at Γ.", "In plain PBEsol, the valence top's projection on the atoms' orbitals is 92% Se p. Half an electron was taken from Se 4p.", "The radius was scanned on a coarser k-mesh, where plain PBEsol gives a gap of 1.20 eV. With Se 4p's potential cut off at 1.66, 1.94 and 2.27 Å, the gap is 1.92, 1.97 and 1.79 eV, so 1.86 Å was taken, at the peak of a curve through those.", "With the correction, the projection is 95% Se p at the valence top, and 71% Se p and 22% Ta d at the conduction bottom. Both edges have much Se p in them. The correction lowers all of a shell's orbitals alike, so the method is unreliable for such a gap.", "Band gap in r²SCAN+rVV10 itself, by our DFT code in the ground state: 1.51 eV, direct, at Γ."], "on_the_method": {"caveats": ["With the correction, the projection is 95% Se p at the valence top, and 71% Se p and 22% Ta d at the conduction bottom. Both edges have much Se p in them. The correction lowers all of a shell's orbitals alike, so the method is unreliable for such a gap."]}}, "run_times": {"this_calculation": ["VASP, PBEsol-1/2 ground state and band-edge search, with the coarser runs that choose the correction (56 atoms, 6 k-points): 85 min on 60 vCPUs (AMD EPYC)."]}}